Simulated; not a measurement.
{"formula": "Sn2O(SO4)", "space_group": "P-42_1c", "property": "point defect", "of": {"defect": "interstitial Li"}, "method": {"name": "DD-RSH-CAM supercell at one k-point, with the atoms held where r²SCAN left them after a search in PBEsol, and corrected for its size", "program": "VASP 6.6.1, with our DFT code for the band gap and the permittivities, and pydefect 0.10.1 for the correction"}, "notes": ["Charges from +1 to −3 were calculated, in a supercell of 128 atoms whose images lie 14.2 Å apart. There, at one mean-value k-point, away from Γ, VASP relaxed eleven defect structures with PBEsol, and then, with r²SCAN, the best at each charge that the defect held. A relaxation stops, often at its first step in the second functional, once it is predicted to gain under 4 meV more in the first or 8 meV in the second, and that gain is counted. One that runs out of steps may have up to 50 meV left. The size correction (after Kumagai and Oba) uses a static permittivity of 15.7 to 17.3 by axis.", "VASP then ran DD-RSH-CAM on six of the defect's structures and on the perfect cell, with the atoms held. Those are the states that were stable in r²SCAN or might become so, and the hybrid hasn't tested any other charge. The valence-band top is the perfect cell's highest level, moved by r²SCAN's step from its k-point to the true top, and the gap of 5.8 eV is DD-RSH-CAM's by our DFT code. These values leave out spin–orbit coupling, which narrows the ground state's gap by 0.02 eV. DD-RSH-CAM's share of exact exchange falls from 100% at short range to 28% at long range, which is the inverse of the crystal's electronic permittivity, and is half way between at 0.4 Å.", "In our tests on nine oxides of Zn, Cd or main-group metals, DD-RSH-CAM's gap was always wider than the measured one, by 0.7 eV on average. So this gap may be too wide, and levels may lie nearer one edge or both than is given.", "The remaining notes are on the crystal's structure and ground state.", "The gap in r²SCAN is typically 20 to 30% too narrow, by our tests."], "caution": "Some of these results are doubtful; see the notes after them.", "values": {"host_band_gap_eV": 5.82, "stable_charges": null, "transition_levels": null}, "structure": {"cell": {"a": 10.979, "c": 8.974}, "sites": [["Sn", "8e", 0.005, 0.1618, 0.1337], ["Sn", "8e", 0.0154, 0.2896, 0.757], ["S", "8e", 0.2072, 0.7925, 0.5078], ["O", "8e", 0.0169, 0.1266, 0.8881], ["O", "8e", 0.102, 0.8322, 0.5989], ["O", "8e", 0.1521, 0.321, 0.438], ["O", "8e", 0.1583, 0.7151, 0.0055], ["O", "8e", 0.1653, 0.1871, 0.65]], "relaxed_in": "r²SCAN", "starting_structure": "a calculated one from the Materials Project"}, "ground_state": {"method": "r²SCAN", "program": "our DFT code", "energy_above_hull_meV_per_atom": 164, "magnetic_order": "none"}, "notes_on_the_results": {"notes": ["The study in r²SCAN has these doubts. The closed shell at a charge of −1 came out unstable beside a stable open one, from whose structure it wasn't started. So a lower form or spin of it may have been missed, and its energy and levels aren't settled. A charge more negative than 0 would be unusual for this defect, and isn't counted. Whether a charge more negative than −1 is stable isn't known, since that turns on an energy that this method can't give. The hybrid ran only on its structures, so a level beside a charge of −1 and −2 isn't settled here either.", "As the Fermi level rises through the gap, the defect's charge seems to go from +1 to −2, then −3. (+1/−2) isn't settled, and came out 4.11 eV above the valence-band top and 1.70 eV below the conduction-band bottom. It takes more than one electron at once (negative U), and there the charge 0 lies 0.59 eV higher and −1 lies 0.69 eV higher. (−2/−3) isn't settled, and came out 5.81 eV above the valence-band top and 0.01 eV below the conduction-band bottom.", "Counting from the valence-band top, the study from r²SCAN's energies, in HSE06's gap of 4.6 eV, has (+1/−2) at 3.43 eV. That puts (+1/−2) 1.16 eV below HSE06's conduction-band bottom. Not all of that study's levels are settled.", "At a charge of +1, it has 4 O at 2.07 Å. At a charge of −2, with one unpaired electron and 53% of the atoms' spin on one Sn, it has 3 O at 1.87 to 1.93 Å, and one Sn atom has moved 2.3 Å away from it. At a charge of −3, it has 2 O at 1.93 to 2.03 Å, and one Sn atom has moved 2.1 Å towards it.", "At a charge of −2, DD-RSH-CAM leaves a force of 0.9 eV/Å, net of any in the perfect cell, on an atom, so that state might gain up to some tenths of an eV by relaxing.", "At a charge of −3 at least one starting structure didn't settle, or rearranged the whole cell, and is left out. That near the conduction-band bottom, and at so high a charge, (−2/−3) may not lie in the gap at all, given the error of the correction for the cell's size. At a charge of −2 or −3 the defect has more electrons than its kind usually holds. The extra electrons may be trapped on the host's atoms beside it, and no run shows whether they would be lower if trapped far away.", "Only its likeliest places were calculated, so a lower one may have been missed. At a charge of −2 it has pushed one Sn so far that it may have taken that atom's site, and left that atom as the interstitial. The two may then cost less apart. Only the nearest neighbours are listed, so longer bonds may be left out.", "The remaining notes are on the crystal's structure and ground state.", "Learned potentials relaxed some other structures of this formula and put them higher, and DFT didn't calculate them, so one may still be lower."], "on_the_method": {"known_error": "This sort of defect wasn't checked systematically, but donors' levels deeper than 0.1 eV were 0.4 eV from measured ones on average, and anion vacancies' 0.2 eV."}}, "run_times": {"this_property": ["Our DFT code, r²SCAN DFPT permittivity and Born charges with their ground state (64 atoms, 3×3×3 k-mesh, further k-points of its own for the field's response): 64 s on 16 vCPUs (Intel Xeon).", "Our DFT code, RPA@r²SCAN dielectric matrix at one q-point with its ground state (64 atoms, 1 k-point, 4,513 empty bands, 100 eV screening cutoff): 10 min on 16 vCPUs (Intel Xeon).", "Our DFT code, DD-RSH-CAM single point (64 atoms, 4 k-points): 4.6 min on 32 vCPUs (Intel Xeon).", "Our DFT code, r²SCAN single point, 2 runs (64 atoms): 30 s (3×3×3 k-mesh) and 2.2 min (54 k-points) on 4 vCPUs (Intel Xeon).", "Our DFT code, HSE06 single point (64 atoms, 4 k-points): 5.3 min on 32 vCPUs (Intel Xeon).", "Our DFT code, r²SCAN single point with band energies (64 atoms, 16 k-points, bands at 4 k-points): 25 s on 16 vCPUs (Intel Xeon).", "Our DFT code, r²SCAN DFPT Γ-point phonons, permittivity and Born charges with their ground state (64 atoms, 3×3×3 k-mesh, further k-points of its own for the field's response): 9.2 min on 16 vCPUs (AMD EPYC).", "pydefect, finite-size charge corrections, 26 runs: 1 to 4 s each on 4 vCPUs, summing to 61 s.", "Its runs, timed or not, include those on the perfect crystal, and the semilocal search for the defect's structures."]}}